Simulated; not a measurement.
{"formula": "HgCd4Te5", "space_group": "R3m", "property": "relaxed structure and formation energy", "method": {"name": "r²SCAN+rVV10", "program": "dft", "known_error": "On compounds with a large volume per atom in our tests, it missed measured formation enthalpies by 0.06 eV per atom and volumes by 1.7% on average. Its competing phases and elements may have used one too. Put on one zero, their energies agreed within 0.13 meV per atom in nine of ten, but about one magnetic run in fifty ended in another state."}, "notes": ["A learned potential took the relaxation's first steps, and DFT finished it. No distortion of lower symmetry was looked for, except any that an order of spins or orbitals brings, so the crystal may be unstable against one.", "The values with spin–orbit coupling rest on a further run, with no atom moved. All the others leave it out.", "The hull is built from a list of measured and predicted phases of these elements, in the same method. Most of those were relaxed by a learned potential and then loosely by DFT, which in a few left the potential's cell as it was.", "A label such as Cd1 counts that element's sites, in the structure's order.", "The formation energy is relative to solid Hg, hcp Cd and trigonal Te.", "Our list of phases has no other structure of this formula, so none was compared.", "Its two gaps alone don't show whether spin–orbit coupling has inverted the bands.", "Without spin–orbit coupling, a narrow gap in r²SCAN+rVV10 of a compound of Sb, Te, Hg or Tl can be too wide as well as too narrow.", "With spin–orbit coupling a gap in r²SCAN+rVV10 is usually too narrow, unless the bands are inverted, so it needn't be nearer the real one than the gap without."], "caution": "Some of these results are doubtful; see the notes after them.", "values": {"formation_energy_eV_per_atom": -0.444, "energy_above_hull_meV_per_atom": 2, "cohesive_energy_eV_per_atom": 2.3, "band_gap_eV": 0.62, "gap_is_direct": true, "least_direct_gap_eV": 0.62, "density_g_per_cm3": 6.18, "volume_Å3_per_atom": 34.63, "magnetic_order": "none", "formation_energy_with_spin_orbit_eV_per_atom": -0.441, "band_gap_with_spin_orbit_eV": 0.37, "least_direct_gap_with_spin_orbit_eV": 0.37, "dimensions_of_bonding": 3, "is_polar": true, "nearest_neighbours_Å": {"Cd–Te": 2.82, "Hg–Te": 2.83}, "neighbours": {"Hg": "4 Te at 2.83 Å [HgTe₄ tetrahedron]", "Cd1, Cd2, Cd3 and Cd4": "4 Te at 2.82 to 2.83 Å [CdTe₄ tetrahedron]", "Te1": "3 Cd at 2.82 Å and 1 Hg at 2.83 Å", "Te2, Te3 and Te5": "4 Cd at 2.82 to 2.83 Å", "Te4": "1 Cd at 2.82 Å and 3 Hg at 2.83 Å"}, "lowest_mixture_of_other_formulas": [{"formula": "CdTe", "space_group": "F-43m", "share_of_atoms": 0.8, "formation_energy_eV_per_atom": -0.517, "structure_is_from": "the Materials Project"}, {"formula": "HgTe", "space_group": "F-43m", "share_of_atoms": 0.2, "formation_energy_eV_per_atom": -0.161, "structure_is_from": "the Materials Project"}], "energy_above_that_mixture_meV_per_atom": 2}, "measured": ["Measured on Cd4HgTe5 (alloy, F-43m): band gap 1.05 eV (300 K, optical transmission)."], "structure": {"cell": {"a": 4.61, "c": 56.435}, "sites": [["Hg", "3a", 0, 0, 0], ["Cd", "3a", 0, 0, 0.2], ["Cd", "3a", 0, 0, 0.3999], ["Cd", "3a", 0, 0, 0.5999], ["Cd", "3a", 0, 0, 0.8], ["Te", "3a", 0, 0, 0.0501], ["Te", "3a", 0, 0, 0.25], ["Te", "3a", 0, 0, 0.45], ["Te", "3a", 0, 0, 0.6499], ["Te", "3a", 0, 0, 0.85]], "relaxed_in": "r²SCAN+rVV10", "before_relaxation": {"source": "a calculated one from the Alexandria database", "space_group": "R3m", "cell": {"a": 4.682, "c": 57.303}, "sites": [["Hg", "3a", 0, 0, 0], ["Cd", "3a", 0, 0, 0.1999], ["Cd", "3a", 0, 0, 0.4], ["Cd", "3a", 0, 0, 0.5998], ["Cd", "3a", 0, 0, 0.8], ["Te", "3a", 0, 0, 0.0502], ["Te", "3a", 0, 0, 0.2499], ["Te", "3a", 0, 0, 0.4501], ["Te", "3a", 0, 0, 0.6497], ["Te", "3a", 0, 0, 0.85]]}}, "notes_on_the_results": {"notes": ["With a gap as narrow as this crystal's, r²SCAN+rVV10 can put the wrong valley lowest, as it does in Ge.", "Through its 4 Te, Hg shares corners with 6 Hg (Hg–Te–Hg 109°) and 6 Cd. Through their 4 Te, Cd1 and Cd4 each share corners with 12 Cd (Cd–Te–Cd 109 to 110°). Through their 4 Te, Cd2 and Cd3 each share corners with 3 Hg and 9 Cd (Cd–Te–Cd 109 to 110°).", "The relaxed crystal is itself among the listed phases, one from Alexandria.", "No moments survive from a start with parallel spins.", "The band gap is direct, at Γ."]}, "run_times": {"relaxation_and_ground_state": ["The learned potential PET-MAD, first guess at the structure, which DFT may not use (10 atoms): 10 s on 4 vCPUs (Intel Xeon).", "r²SCAN+rVV10 single point, 3 runs (10 atoms): from 11 s (49 k-points) to 21 s (128 k-points) on 4 vCPUs (AMD EPYC), summing to 50 s.", "r²SCAN+rVV10 relaxation (10 atoms, 64 k-points, 5 steps): 10 s on 16 vCPUs (AMD EPYC).", "r²SCAN+rVV10 single point with band energies (10 atoms, 100 k-points, bands at 58 k-points): 18 s on 16 vCPUs (AMD EPYC).", "r²SCAN+rVV10 single point with band energies (10 atoms, 100 k-points, bands at 7 k-points): 20 s on 4 vCPUs (AMD EPYC).", "r²SCAN+rVV10+SOC single point with band energies, 2 runs (10 atoms, 49 k-points): 18 s (bands at 7 k-points) and 21 s (with a search for the band edges over many further k-points) on 16 vCPUs (AMD EPYC).", "Together these used 23 vCPU-minutes."]}}